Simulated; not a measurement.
{"formula": "YOF", "space_group": "R-3m", "property": "a dopant's or impurity's charge states, levels and formation energy", "of": {"defect": "interstitial Ag"}, "series": ["Guests between the atoms in YOF (R-3m)", "Ag between the atoms in different crystals"], "results": {"r²SCAN": {"method": {"name": "r²SCAN supercell at one k-point, searched from several starting structures in PBEsol, with more supplied afterwards, corrected for its size, and set against HSE06's band edges, with the energies of the states that are stable or nearly so from a larger supercell of 132 atoms", "program": "VASP 6.6.1 for the supercells and the alignment of the band edges, and our DFT code for the host's permittivities, gap in HSE06 and competing phases, with our own scripts for the search, the relaxations and the size correction", "known_error": "As it's run here, against 10 measured levels of interstitials (all in Si or Ge), this method was 0.08 eV off on average, or 7% of the gap (18% at worst), where guessing mid-gap is 27% off. Any that it didn't find in the gap (2) count as at its edge. That passed our mark. As it's run here, against 33 measured levels of 4d and 5d metals on a site (21 in Si or Ge), this method was 0.18 eV off on average, or 14% of the gap (35% at worst), and mostly too high, where guessing mid-gap is 26% off. Any that it didn't find in the gap (5) count as at its edge. That passed our mark. The tests of the method as it's run here weren't blind: the calculation, and our rules for which values count, were refined after results on those cases had been seen, though nothing was fitted to them. Formation energies were checked only for 8 interstitial 3d metals in Si, and were 0.43 eV (16%) from measured ones on average, and mostly too low.", "formation_energies": "They are VASP's, all lowered by 0.07 eV, which is our DFT code's difference from it on single points at a charge of +1, each with its own elements. That is because VASP's PAW files here are lighter."}, "values": {"host_band_gap_in_HSE06_eV": 6.64, "stable_charges": [3, 2, 1, -1], "further_charges_may_be_stable": true, "transition_levels": [{"charges": "+3/+2", "above_valence_band_eV": 0.7, "below_conduction_band_eV": 5.94}, {"charges": "+2/+1", "above_valence_band_eV": 0.92, "below_conduction_band_eV": 5.72}, {"charges": "+1/-1", "above_valence_band_eV": 5.12, "below_conduction_band_eV": 1.52}], "formation_energy_with_fermi_level_at_valence_band_top_eV": {"+3": -0.88, "+2": -0.18, "+1": 0.73, "0": 6.26, "-1": 10.97}, "formation_energy_with_fermi_level_in_mid_gap_eV": 4.05, "growth_for_these_energies": {"favours_the_defect": "most", "chemical_potentials_from_elements_at_0_K_eV": {"Ag": 0.0}, "in_equilibrium_with": ["elemental Ag"]}, "unpaired_electrons": {"+3": null, "+2": 1, "+1": 0, "-1": 0}, "capture_of_a_carrier": {"charge_before": -1, "captures": "hole", "zero_phonon_line_eV": 4.72, "relaxation_energy_eV": 1.9, "mean_phonon_energy_meV": null, "huang_rhys_factor": null, "classical_barrier_to_nonradiative_capture_eV": null, "emission_peak_if_radiative_eV": 2.82, "emission_width_at_300_K_eV": null}}, "bader_charges": {"method": "Bader's partition of r²SCAN's density in our DFT code, on VASP's structures and spins, in units of e. They are usually much smaller than formal charges.", "by_the_cell's_charge": {"+4": {"guest": 0.94, "nearest_neighbours": [{"element": "O", "count": 2, "mean_charge": -1.25, "in_the_perfect_crystal": -1.44}, {"element": "F", "count": 5, "mean_charge": -0.82, "in_the_perfect_crystal": -0.85}]}, "+3": {"guest": 0.94, "nearest_neighbours": [{"element": "O", "count": 6, "mean_charge": -1.26, "in_the_perfect_crystal": -1.44}, {"element": "F", "count": 2, "mean_charge": -0.84, "in_the_perfect_crystal": -0.85}]}, "+2": {"guest": 0.95, "nearest_neighbours": [{"element": "O", "count": 2, "mean_charge": -1.27, "in_the_perfect_crystal": -1.44}, {"element": "F", "count": 6, "mean_charge": -0.83, "in_the_perfect_crystal": -0.85}]}, "+1": {"guest": 0.63, "nearest_neighbours": [{"element": "O", "count": 2, "mean_charge": -1.39, "in_the_perfect_crystal": -1.44}, {"element": "F", "count": 6, "mean_charge": -0.84, "in_the_perfect_crystal": -0.85}]}, "−1": {"guest": -0.48, "nearest_neighbours": [{"element": "Y", "count": 4, "mean_charge": 2.17, "in_the_perfect_crystal": 2.29}, {"element": "O", "count": 3, "mean_charge": -1.42, "in_the_perfect_crystal": -1.44}, {"element": "F", "count": 4, "mean_charge": -0.85, "in_the_perfect_crystal": -0.85}]}}}, "second_code": {"method": "Our DFT code repeated the stable states in r²SCAN as single points on VASP's structures and spins, with its own PAW files and its own energies of the elements. It then searched each for a lower electronic state, with the spin free and the atoms held. The structures, the band edges, any change in a larger supercell and any hydrogen-like estimate are taken from the first calculation, so those aren't checked.", "levels_above_valence_band": {"(+3/+2)": {"VASP_eV": 0.7, "dft_eV": 0.72, "difference_as_percent_of_the_gap": 0.3}, "(+2/+1)": {"VASP_eV": 0.92, "dft_eV": 0.92, "difference_as_percent_of_the_gap": 0.0}, "(+1/−1)": {"VASP_eV": 5.12, "dft_eV": 5.12, "difference_as_percent_of_the_gap": 0.1}}, "formation_energy_from_the_elements_in_mid_gap": {"VASP_eV": 4.12, "dft_eV": 4.05, "difference_as_percent": -1.7}, "search_by_charge": {"+4": "It found no state more than 0.05 eV lower.", "+3": "It found no state more than 0.05 eV lower.", "+2": "It found no state more than 0.05 eV lower.", "+1": "It found no state more than 0.05 eV lower.", "−1": "It found no state more than 0.05 eV lower."}}, "g0w0": {"method": "Our DFT code ran G₀W₀ from r²SCAN, without spin–orbit coupling, on the host's own cell, with a k-mesh of 8×8×4, and on the defect's closed shells, with the supercell's 66 sites and one k-point. A closed shell's quasiparticle gives the level with the atoms held, and our own code corrects that for the cell's size, taking its charge as a point. VASP's energy of the relaxation that follows is added where an electron leaves, and subtracted where one arrives. A level that takes several electrons at once is the mean of its steps. These levels weren't converged in the cell's size or checked against measurements, and a d or f level can depend strongly on the functional from which G₀W₀ starts.", "host's_gap_eV": 7.62, "levels": {"(+2/+1)": {"r²SCAN's_level_as_percent_of_HSE06's_gap": 14, "G₀W₀'s_level_above_its_valence_band_eV": 0.82, "as_percent_of_its_gap": 11, "steps": [{"from_charge": 1, "to_charge": 2, "G₀W₀'s_level_with_the_atoms_held_eV": 0.04, "r²SCAN's_relaxation_energy_eV": 0.82, "change_in_a_larger_supercell_eV": -0.03}]}}}}, "HSE06": {"method": {"name": "HSE06 supercell at one k-point, with the atoms relaxed from where r²SCAN left them after a search in PBEsol, and also from where the other hybrid did, and from the structures that were supplied afterwards, and corrected for its size, with r²SCAN's changes of energy in a larger supercell of 132 atoms", "program": "Our DFT code, after the semilocal runs in VASP 6.6.1, with our own scripts for the search, the relaxations and the size correction", "known_error": "As it's run here, against 9 measured levels of interstitials (all in Si or Ge), this method was 0.13 eV off on average, or 12% of the gap (28% at worst), where guessing mid-gap is 26% off. Any that it didn't find in the gap (2) count as at its edge. That missed our pass mark, since it lacked over a fifth of the levels. It gave no value for 1 more. As it's run here, against 33 measured levels of 4d and 5d metals on a site (21 in Si or Ge), this method was 0.12 eV off on average, or 10% of the gap (32% at worst), and mostly too high, where guessing mid-gap is 26% off. Any that it didn't find in the gap (6) count as at its edge. That passed our mark. The tests of the method as it's run here weren't blind: the calculation, and our rules for which values count, were refined after results on those cases had been seen, though nothing was fitted to them."}, "values": {"host_band_gap_eV": 6.64, "stable_charges": null, "transition_levels": [{"charges": "+1/-1", "above_valence_band_eV": 5.19, "below_conduction_band_eV": 1.44}]}}, "DD-RSH-CAM": {"method": {"name": "DD-RSH-CAM supercell at one k-point, with the atoms relaxed from where r²SCAN left them after a search in PBEsol, and also from where the other hybrid did, and from the structures that were supplied afterwards, and corrected for its size, with r²SCAN's changes of energy in a larger supercell of 132 atoms", "program": "Our DFT code, after the semilocal runs in VASP 6.6.1, with our own scripts for the search, the relaxations and the size correction", "known_error": "As it's run here, against 9 measured levels of interstitials (all in Si or Ge), this method was 0.23 eV off on average, or 20% of the gap (54% at worst), and mostly too high, where guessing mid-gap is 26% off. Any that it didn't find in the gap (2) count as at its edge. That missed our pass mark, since it lacked over a fifth of the levels. It gave no value for 1 more. As it's run here, against 31 measured levels of 4d and 5d metals on a site (21 in Si or Ge), this method was 0.17 eV off on average, or 13% of the gap (32% at worst), and mostly too high, where guessing mid-gap is 25% off. Any that it didn't find in the gap (6) count as at its edge. That passed our mark. It gave no value for 2 more. The tests of the method as it's run here weren't blind: the calculation, and our rules for which values count, were refined after results on those cases had been seen, though nothing was fitted to them."}, "values": {"host_band_gap_eV": 8.52, "stable_charges": null, "transition_levels": [{"charges": "+1/-1", "above_valence_band_eV": 6.52, "below_conduction_band_eV": 2.01}]}}}, "agreement": "This defect has no settled list of stable charges in HSE06 or DD-RSH-CAM, so the functionals aren't compared on those, or on whether it has donor or acceptor levels. The one level that can be compared is (+1/−1): r²SCAN, HSE06 and DD-RSH-CAM put it 77%, 78% and 77% of the way up their gaps, and differ by 1% of the gap. These results aren't independent: they share the structures that were supplied, the hybrids otherwise start from r²SCAN's structures and spins, or from each other's, and try no other charge, and r²SCAN takes HSE06's band edges. At a charge of +3 their spins differ, with a net moment of 2 μB in r²SCAN, 0 μB in HSE06 and 2 μB in DD-RSH-CAM.", "formation_energy_from_the_elements_in_mid_gap": {"about": "The guest comes from its element at 0 K, and any atom that it replaces returns to its own, so no compound limits their chemical potentials. The Fermi level is in the middle of HSE06's gap, and each method has its own lowest charge there. The elements have r²SCAN's structures and magnetic orders in each method, but for weak moments and moves worth under 0.05 eV, and any change that r²SCAN found in a larger supercell is added in each. Unless it's noted otherwise, the r²SCAN and rev-vdW-DF2 values are VASP's, shifted by our DFT code's difference from it on single points in r²SCAN. The HSE06 value comes from the same code and supercells as its levels, with no dispersion forces. The rev-vdW-DF2 value comes from single points in VASP on r²SCAN's structures and spins, at each charge within 0.5 eV of the lowest in r²SCAN. HSE06's and rev-vdW-DF2's formation energies haven't been checked against measurements.", "r²SCAN": {"program": "VASP, shifted towards our DFT code", "charge": 1, "energy_eV": 4.05}, "HSE06": {"program": "our DFT code", "charge": 1, "energy_eV": 4.18, "by_charge_with_fermi_level_at_valence_band_top_eV": {"+1": 0.86, "−1": 11.25}}, "rev-vdW-DF2": {"program": "VASP, shifted towards our DFT code", "charge": 1, "energy_eV": 4.19}, "agreement": {"on_the_sign": "they agree", "spread_eV": 0.14, "spread_as_percent_of_the_mean_size": 3}}, "explaining_quantities": {"about": "These are for the first supercell, and the charges that came out stable, except those whose energy is only an estimate. Each functional relaxes from the last one's structure, and stops once it's predicted to gain under 8 meV more (16 in r²SCAN, after its first step), so distances may be a few hundredths of an Å off its own minimum, or still the last one's. One k-point can split bonds that should be equal, by as much as 6% for a soft centre in a narrow gap, and so a splitting of that size doesn't show a real distortion. A guest's move off its site may be false too. Orbitals are Kohn–Sham ones at the supercell's one k-point, which misses the band edges, and count from that functional's own valence-band top with no correction for the cell's charge, so they aren't transition levels. The nearest atoms needn't all be bonded.", "host_band_edges_on_r²SCAN's_structure_with_the_mean_potentials_aligned": {"r²SCAN": {"valence_band_top_eV": 0.0, "conduction_band_bottom_eV": 5.5}, "HSE06": {"valence_band_top_eV": -0.74, "conduction_band_bottom_eV": 5.89}}, "host_static_permittivity_in_r²SCAN_principal_values": [11.8, 12.6, 12.6], "r²SCAN": {"moments_and_shares": "within VASP's atomic spheres", "by_charge": {"+4": {"is_settled": false, "nearest_atoms_Å": {"O": [2.07, 2.08], "F": [2.31, 2.33, 2.42, 2.44, 2.52, 2.56]}, "largest_move_of_a_host_atom_Å": 0.67, "the_cell's_moment_μB": 1, "moment_on_the_guest_μB": 0.4, "highest_filled_orbital": {"eV": -0.02, "percent_on_the_guest": 0}, "lowest_empty_orbital": {"eV": 0.62, "percent_on_the_guest": 46}}, "+3": {"is_settled": false, "no_atom_moved_in_this_functional": true, "nearest_atoms_Å": {"O": [2.23, 2.23, 2.23, 2.23, 2.24, 2.24], "F": [2.61, 2.61]}, "largest_move_of_a_host_atom_Å": 0.24, "the_cell's_moment_μB": 2, "moment_on_the_guest_μB": 0.5, "highest_filled_orbital": {"eV": -0.13, "percent_on_the_guest": 14}, "lowest_empty_orbital": {"eV": 0.88, "percent_on_the_guest": 31}}, "+2": {"no_atom_moved_in_this_functional": true, "nearest_atoms_Å": {"O": [2.09, 2.09], "F": [2.35, 2.35, 2.36, 2.36, 2.37, 2.37]}, "largest_move_of_a_host_atom_Å": 0.2, "the_cell's_moment_μB": 1, "moment_on_the_guest_μB": 0.4, "highest_filled_orbital": {"eV": -0.08, "percent_on_the_guest": 0}, "lowest_empty_orbital": {"eV": 0.61, "percent_on_the_guest": 46}}, "+1": {"no_atom_moved_in_this_functional": true, "nearest_atoms_Å": {"O": [2.2, 2.2], "F": [2.41, 2.41, 2.41, 2.41, 2.41, 2.41]}, "largest_move_of_a_host_atom_Å": 0.13, "the_cell's_moment_μB": 0, "highest_filled_orbital": {"eV": 0.65, "percent_on_the_guest": 53}, "lowest_empty_orbital": {"eV": 5.5, "percent_on_the_guest": 1}}, "-1": {"no_atom_moved_in_this_functional": true, "nearest_atoms_Å": {"F": [2.57, 2.63, 2.64, 2.85], "Y": [2.58, 2.67, 2.7, 2.72], "O": [2.93, 2.94, 3.01]}, "largest_move_of_a_host_atom_Å": 2.63, "the_cell's_moment_μB": 0, "highest_filled_orbital": {"eV": 2.65, "percent_on_the_guest": 43}, "lowest_empty_orbital": {"eV": 5.56, "percent_on_the_guest": 0}}}}, "HSE06": {"moments_and_shares": "Hirshfeld's and Voronoi's, in our DFT code", "by_charge": {"+4": {"is_settled": false, "nearest_atoms_Å": {"O": [2.05, 2.07], "F": [2.3, 2.32, 2.41, 2.43, 2.52, 2.54]}, "largest_move_of_a_host_atom_Å": 0.68, "the_cell's_moment_μB": 1, "moment_on_the_guest_μB": 0.45, "highest_filled_orbital": {"eV": -0.02, "percent_on_the_guest": 0}, "lowest_empty_orbital": {"eV": 1.75, "percent_on_the_guest": 45}}, "+1": {"is_settled": false, "nearest_atoms_Å": {"O": [2.22, 2.22], "F": [2.4, 2.4, 2.4, 2.41, 2.41, 2.41]}, "largest_move_of_a_host_atom_Å": 0.13, "the_cell's_moment_μB": 0, "highest_filled_orbital": {"eV": 0.53, "percent_on_the_guest": 42}, "lowest_empty_orbital": {"eV": 6.62, "percent_on_the_guest": 1}}, "-1": {"is_settled": false, "nearest_atoms_Å": {"Y": [2.57, 2.69, 2.72, 2.73], "F": [2.58, 2.64, 2.64, 2.86], "O": [2.95, 2.95, 3.03]}, "largest_move_of_a_host_atom_Å": 2.63, "the_cell's_moment_μB": 0, "highest_filled_orbital": {"eV": 3.13, "percent_on_the_guest": 46}, "lowest_empty_orbital": {"eV": 6.71, "percent_on_the_guest": 1}}}}, "DD-RSH-CAM": {"moments_and_shares": "Hirshfeld's and Voronoi's, in our DFT code", "by_charge": {"+5": {"is_settled": false, "nearest_atoms_Å": {"O": [2.08, 2.09], "F": [2.27, 2.28, 2.36, 2.37, 2.41, 2.47]}, "largest_move_of_a_host_atom_Å": 0.76, "the_cell's_moment_μB": 0, "highest_filled_orbital": {"eV": -0.05, "percent_on_the_guest": 0}, "lowest_empty_orbital": {"eV": 3.68, "percent_on_the_guest": 24}}, "+4": {"is_settled": false, "nearest_atoms_Å": {"O": [2.03, 2.06], "F": [2.29, 2.32, 2.4, 2.42, 2.52]}, "largest_move_of_a_host_atom_Å": 0.69, "the_cell's_moment_μB": 1, "moment_on_the_guest_μB": 0.5, "highest_filled_orbital": {"eV": -0.06, "percent_on_the_guest": 0}, "lowest_empty_orbital": {"eV": 3.82, "percent_on_the_guest": 50}}, "+1": {"is_settled": false, "nearest_atoms_Å": {"O": [2.22, 2.22], "F": [2.4, 2.4, 2.4, 2.4, 2.4, 2.4]}, "largest_move_of_a_host_atom_Å": 0.14, "the_cell's_moment_μB": 0, "highest_filled_orbital": {"eV": 0.47, "percent_on_the_guest": 38}, "lowest_empty_orbital": {"eV": 8.51, "percent_on_the_guest": 0}}, "-1": {"is_settled": false, "nearest_atoms_Å": {"Y": [2.59, 2.7, 2.73, 2.75], "F": [2.59, 2.67, 2.67, 2.9], "O": [2.96, 2.96, 3.06]}, "largest_move_of_a_host_atom_Å": 2.65, "the_cell's_moment_μB": 0, "highest_filled_orbital": {"eV": 3.72, "percent_on_the_guest": 48}, "lowest_empty_orbital": {"eV": 8.58, "percent_on_the_guest": 1}}}}}, "structure": {"host": {"relaxed_in": "r²SCAN", "relaxed_by": "our DFT code", "cell": {"a": 3.796, "c": 18.899}, "sites": [["Y", "6c", 0, 0, 0.2415], ["O", "6c", 0, 0, 0.1213], ["F", "6c", 0, 0, 0.3695]], "starting_structure": "a measured one from the Crystallography Open Database"}, "defect_in_r²SCAN": {"supercell_vectors_Å": [[7.592, -6.575, 0.0], [-7.592, -2.192, 6.3], [-1.898, -7.671, -6.3]], "the_16_nearest_atoms_from_the_guest_by_charge_Å": {"+4, not settled": [["O", -0.05, -0.03, 2.07], ["O", -0.04, 0.03, -2.08], ["F", -0.13, 2.21, 0.67], ["F", -0.13, -2.22, -0.69], ["F", -2.06, 1.11, -0.64], ["F", -2.02, -1.16, 0.72], ["F", 1.81, -1.55, 0.81], ["F", 1.83, 1.59, -0.82], ["Y", 1.94, 1.22, 1.8], ["Y", 1.95, -1.25, -1.79], ["Y", -2.11, -1.19, -1.77], ["Y", -0.13, 2.37, -1.83], ["Y", -2.13, 1.16, 1.78], ["Y", -0.15, -2.38, 1.84], ["O", 3.72, 0.0, 2.24], ["O", 3.73, -0.02, -2.25]], "+3, not settled": [["O", 0.0, -2.06, -0.85], ["O", 0.0, 2.06, 0.86], ["O", 1.78, 1.03, -0.86], ["O", -1.78, -1.03, 0.86], ["O", -1.79, 1.03, -0.86], ["O", 1.79, -1.03, 0.86], ["F", -0.01, 0.0, -2.61], ["F", 0.01, 0.0, 2.61], ["Y", -2.02, 1.17, 1.59], ["Y", 2.02, -1.17, -1.59], ["Y", 2.02, 1.17, 1.6], ["Y", -2.02, -1.17, -1.6], ["Y", 0.0, -2.34, 1.6], ["Y", 0.0, 2.34, -1.61], ["O", -3.79, -2.19, -0.85], ["O", 3.79, 2.19, 0.85]], "+2": [["O", 0.0, -0.01, -2.09], ["O", 0.0, 0.01, 2.09], ["F", 1.96, -1.13, 0.65], ["F", -1.96, 1.13, -0.65], ["F", -1.97, -1.13, 0.65], ["F", 1.96, 1.13, -0.65], ["F", 0.0, 2.28, 0.65], ["F", 0.0, -2.28, -0.65], ["Y", -2.03, -1.17, -1.79], ["Y", 2.03, 1.17, 1.79], ["Y", -2.03, 1.18, 1.78], ["Y", 2.03, -1.18, -1.78], ["Y", 0.0, -2.34, 1.79], ["Y", 0.0, 2.34, -1.79], ["O", -1.9, -3.3, 2.3], ["O", -3.81, -0.01, -2.3]], "+1": [["O", 0.0, 0.0, -2.2], ["O", 0.0, 0.0, 2.2], ["F", -2.0, 1.16, -0.68], ["F", -2.0, -1.15, 0.68], ["F", 2.0, -1.15, 0.68], ["F", 2.0, 1.16, -0.68], ["F", 0.0, -2.32, -0.68], ["F", 0.0, 2.31, 0.69], ["Y", -1.99, -1.15, -1.79], ["Y", 0.0, 2.31, -1.79], ["Y", 2.0, -1.16, -1.79], ["Y", 0.0, -2.31, 1.8], ["Y", 2.0, 1.15, 1.79], ["Y", -2.0, 1.16, 1.79], ["O", -1.9, -3.3, 2.3], ["O", 1.9, -3.3, 2.32]], "-1": [["F", 1.91, -1.18, -1.25], ["Y", -0.1, 0.05, -2.57], ["F", -2.03, -1.05, -1.29], ["F", -0.08, 2.26, -1.36], ["Y", 1.92, -1.14, 1.47], ["Y", -0.07, 2.27, 1.47], ["Y", -2.01, -1.11, 1.46], ["F", -0.06, 0.01, 2.85], ["O", -0.05, -2.27, 1.85], ["O", 1.94, 1.15, 1.88], ["O", -2.05, 1.16, 1.88], ["O", 1.81, 1.09, -2.86], ["O", -0.04, -2.13, -2.87], ["O", -2.0, 1.13, -2.88], ["F", 1.74, 3.27, 0.24], ["F", 3.71, -0.06, 0.25]]}}}, "notes": {"on all the methods": ["Charges from +5 to −1 were calculated, in a supercell of 66 atoms whose images lie 10.0 Å apart. There, at one mean-value k-point, away from Γ, VASP relaxed 178 defect structures with PBEsol, and then, with r²SCAN, the best at each charge that the defect held. A relaxation stops, often at its first step in the second functional, once it is predicted to gain under 4 meV more in the first or 8 meV in the second (16 after its first step), and that gain is counted. One that runs out of steps may have up to 50 meV left. The size correction (after Kumagai and Oba) uses a static permittivity of 11.8 to 12.6 by axis. Of the structures in PBEsol, 136 began from random places, at charges of +4, +3, +2, +1, 0 and −1, and 29 of these came to no usable end. An earlier best structure at each such charge was also relaxed further in PBEsol, towards a tolerance of 0.2 meV. Where PBEsol left other forms near the best there, the lowest few were relaxed in r²SCAN too. Last, ten in PBEsol began from the best structure of a nearby charge. That stage, with its finds carried to nearby charges, lowered the first supercell's own state by 0.65 eV at +5, 0.35 eV at +4 and 0.19 eV at −1. Since the first supercell's size can decide between close structures, two more of them, at a charge of +4, were relaxed in r²SCAN in a larger one too. No clearly lower state came of that. After all that, one more structure was supplied, since other runs of ours suggested a lower state or a further stable charge. At −1 there was one that we had reached by relaxations, at this charge or others, from a starting structure with the guest in a host atom's place and that atom beside it. That one was relaxed in r²SCAN in the first supercell and, if it was sound there, in the larger one, which decides. That lowered r²SCAN's own state by 0.55 eV at −1. Each form that we had reached so was also tried in PBEsol at any nearby charge where it seemed promising, and only the best were supplied.", "But for what was supplied, only its likeliest places and some random ones were calculated, so a lower one may have been missed.", "A guest that takes a host atom's site, and leaves that atom between the others, can count as this defect too, but the search often misses such forms. The values aren't compared with those of the two as separate defects, which may cost less.", "At a charge of −1 it has in effect taken one F's site in the first supercell, so the atom without a site is the host's.", "Only the nearest neighbours are listed, so longer bonds may be left out.", "Every value leaves out spin–orbit coupling, which in r²SCAN hardly changes the host's gap.", "The host was relaxed with its symmetry kept. On a coarser k-mesh that both codes took, VASP's gap with the supercell's PAW files differs from our DFT code's in HSE06 by −0.002 eV (+0.0%), and in DD-RSH-CAM by +0.013 eV (+0.2%).", "DD-RSH-CAM's share of exact exchange comes from the electronic permittivity in r²SCAN, and wasn't made self-consistent. Fitted to the screening in the random-phase approximation on r²SCAN's bands, its inverse range is 1.47 Å⁻¹.", "The search can still miss a lower structure. In 91 settled defects of a random sample, twelve further random starting structures at each charge that they held lowered the least energy at some Fermi level by over 0.1 eV in 11, in r²SCAN's first supercell. The median of those falls was 0.4 eV (17% of the gap), and the largest 1.9 eV. Counting unstable charges too, 27 of 424 states fell by over 0.1 eV. This record's search had one more round than was tested there, and how often that still misses a structure wasn't measured.", "At a charge of +4 and −1, the search's last stage replaced its earlier state, for a gain of under 0.5 eV. That earlier state could still be the lower in a larger supercell or a hybrid.", "To scale any error here, 0.1 eV is 1.5% of this crystal's gap in HSE06. The tests and other runs of ours that the methods' notes cite mostly used earlier builds of the programs."], "on r²SCAN": ["Aligned by the mean electrostatic potential, HSE06's valence-band top lies 0.74 eV below r²SCAN's, and its conduction-band bottom 0.39 eV above r²SCAN's, whose gap is 5.50 eV with the supercell's settings. Unless it is said below, a deep level stays put while those edges move, so its depth changes by that edge's shift.", "With r²SCAN, VASP also relaxed the states that are stable or nearly so in a larger supercell, of 132 atoms whose images lie 12.8 Å apart, and corrected them likewise. That changed their energies by −0.37 eV at +4, −0.25 eV at +3, −0.01 eV at +2, −0.05 eV at +1, −0.07 eV at 0 and −0.05 eV at −1. The results include those changes, while the structures and the relaxation that follows a capture are the first cell's. Any other charge takes the change of the nearest one that was repeated. Counting from the valence-band top, the first cell alone gave (+4/+3) at 0.33 eV; (+3/+2) at 0.46 eV; (+2/+1) at 0.95 eV; (+1/−1) at 5.12 eV. Not all of that is settled. A still larger cell might move (+4/+3) and (+3/+2) by up to as much again, either way.", "The level (+1/−1) takes more than one electron at once (negative U), and there the charge 0 lies 0.40 eV higher.", "At a charge of +1, it has 2 O at 2.20 Å and 6 F at 2.41 Å. At a charge of +2, with one unpaired electron and 75% of the atoms' spin on one Ag and two O, it has 2 O at 2.09 Å and 6 F at 2.36 Å. At a charge of +3, with two unpaired electrons and 86% of the atoms' spin on one Ag and six O, it has 6 O at 2.23 Å and 2 F at 2.61 Å. At a charge of −1, it has 4 F at 2.57 to 2.85 Å, 4 Y at 2.58 to 2.72 Å and 3 O at 2.93 to 3.01 Å, and one F atom has moved 2.6 Å away from it. At a charge of +4, with one unpaired electron and 60% of the atoms' spin on one Ag and one O, it has 2 O at 2.07 Å and 5 F at 2.31 to 2.52 Å, and two O have formed a bond of 1.52 Å.", "At a charge of −1 the defect can capture a hole from the valence-band top, which frees 4.72 eV. The atoms then rearrange, by 25.8 amu^½ Å in mass-weighted distance, and give 1.90 eV to phonons, so the emission peaks at 2.82 eV. Of that relaxation, 0.44 eV is the correction for the cell's size, mostly for the ions' polarisation beyond it. The motion and its forces are only those within the cell. An atom moves by 1.5 Å or more, even to the nearest copy of the final structure. Any error in HSE06's gap passes into these energies. So this capture's relaxation may include a step from one well to another, which one pair of parabolas doesn't describe, and no phonon energy, Huang–Rhys factor, barrier or width is given. This capture is at the level (0/−1), 4.72 eV above the valence-band top and 1.92 eV below the conduction-band bottom. That isn't among the levels above, since the state at a charge of 0 misses being stable by 0.40 eV where it comes nearest. In that state, with one unpaired electron and 33% of the atoms' spin on one Ag, it has 2 O at 2.38 Å, 6 F at 2.47 Å and 6 Y at 2.89 Å. This isn't the light of a transition within Ag's own d or f shells, which wasn't calculated. The hole is taken from its band's edge, though by this method it first traps itself in this crystal, by 0.97 eV, which would lower the zero-phonon line by as much. In our tests of an earlier version of this method in GaN, emission peaks were 0.15 to 0.9 eV too low, or 4 to 26% of its gap. The guest has a host atom's site at a charge of −1 but not at 0, so the zero-phonon line and any relaxation energy include that rearrangement, which a capture may not bring about.", "Where Ag has a partly filled d or f shell, its levels are less sure, since r²SCAN misplaces such a shell. The spin isn't settled, since in the first supercell, with no unpaired electrons the charge of +3 lies only about 0.01 eV higher than with two.", "At a charge of +4, some of the holes are in a bond between the host's own O atoms. In r²SCAN the lowest such bond that we found in the perfect crystal, calculated likewise, has its own level (+2/0) 0.69 eV above the valence-band top. The defect's state in r²SCAN lies 0.24 eV higher than it would with such holes in such bonds far away, so they are taken as the host's, and that method counts no charge from +4 up. Whether a charge more positive than +3 is stable isn't known, since that turns on an energy that this method can't give.", "These numbers aren't settled, and are only for information. With the Fermi level at the valence-band top, the formation energy came out at −0.92 eV at a charge of +5 and −1.32 eV at +4. Counted from the valence-band top, the runs put the level (+4/+3) at 0.44 eV.", "With the Fermi level less than 0.29 eV above the valence-band top its energy is below zero, so it would form until it had pushed the Fermi level back.", "The size correction reaches 2.2 eV in the first supercell, so the energy at a charge of +3 is less sure. The level (+3/+2) lies inside r²SCAN's own valence band, and would leave the gap if it moved with that edge to HSE06's. By this method, the last hole at a charge of +3 and +2 is bound hardly more deeply, if at all, than one that traps itself in the perfect crystal, which gains 0.97 eV with its self-interaction avoided. So it may belong or pass to the host, and those charges may not be stable. The charge +2 is stable by only 0.11 eV, which is within this method's error, so it may not be stable at all. HSE06 often makes so wide a gap too narrow, by a few tenths of an eV or, in the widest, by over 2 eV, so levels may lie further from one edge or both than is given, and one just inside the true gap may be missed. The edges' error also passes into the formation energies of charged states, and of those with a shallow or localised carrier.", "The chemical potentials rest on energies at 0 K in r²SCAN, by our DFT code, of the elements, the host and any competing phases, each relaxed within its symmetry and searched for lower magnetic states in small cells. Those phases were picked from lists of known and predicted crystals by earlier calculations and learned potentials' estimates, so one may have been missed. Unmeasured cells that seem to be only the host with a little of the guest weren't counted."], "on HSE06": ["Our DFT code then relaxed the perfect cell and ten of the defect's structures in HSE06, on the same lattice. The perfect cell's atoms moved by up to 0.01 Å, which gained 0.02 eV, and the defect's structures were given the same moves beforehand. The valence-band top and the gap of 6.64 eV are HSE06's by our DFT code for the crystal's own cell, whose atoms were relaxed likewise, but on a k-mesh and with its symmetry kept. That hardly changed the gap.", "At a charge of +4, some of the holes are in a bond between the host's own O atoms. In HSE06 the lowest such bond that we found in the perfect crystal, calculated likewise, has its own level (+2/0) 0.91 eV above the valence-band top. The defect's state in HSE06 lies 0.39 eV higher than it would with such holes in such bonds far away, so they are taken as the host's, and that method counts no charge from +4 up. Whether a charge more positive than +1 is stable isn't known.", "At each structure's end our DFT code searched for a lower electronic state, with the net spin free. The atoms were held in that search, so it can miss a state that is lower only once they have moved. For the states that count it found none more than 0.03 eV lower.", "At a charge of +5 the defect was also relaxed from the structure and spin that it has in DD-RSH-CAM, which gave the state that counts, whose gain on relaxing is from there. Last, this hybrid relaxed the defect straight from each supplied structure. At −1 that gave the state that counts, whose gain on relaxing is from there.", "With r²SCAN, VASP also relaxed the states that are stable or nearly so in a larger supercell, of 132 atoms whose images lie 12.8 Å apart, and corrected them likewise. That changed their energies by −0.37 eV at +4, −0.25 eV at +3, −0.01 eV at +2, −0.05 eV at +1, −0.07 eV at 0 and −0.05 eV at −1. HSE06 wasn't run in that cell, and its energies at those charges are given the same changes. A still larger cell might move a level by up to as much again, either way. Any other charge takes the change of the nearest one that was repeated.", "As the Fermi level rises through the gap, the defect's charge seems to go from +4 to +1, then −1. (+4/+1) isn't settled, and came out 0.71 eV above the valence-band top and 5.93 eV below the conduction-band bottom. It takes more than one electron at once, but there the charge +3 lies 0.02 eV higher and +2 lies 0.02 eV higher, so near that a negative U isn't shown. (+1/−1) lies 5.19 eV above the valence-band top and 1.44 eV below the conduction-band bottom. It takes more than one electron at once (negative U), and there the charge 0 lies 0.43 eV higher.", "Counting from the valence-band top, the study from r²SCAN's energies, in the same gap, has (+4/+3) at 0.44 eV; (+3/+2) at 0.70 eV; (+2/+1) at 0.92 eV; (+1/−1) at 5.12 eV. Not all of that study's levels are settled.", "At a charge of +1, it has 2 O at 2.22 Å and 6 F at 2.41 Å. At a charge of −1, it has 4 Y at 2.57 to 2.73 Å, 4 F at 2.58 to 2.86 Å and 3 O at 2.95 to 3.03 Å, and one F atom has moved 2.6 Å away from it. At a charge of +4, with one unpaired electron and 64% of the atoms' spin on one Ag and one O, it has 2 O at 2.06 Å and 4 F at 2.30 to 2.43 Å, and two O have formed a bond of 1.49 Å.", "At a charge of +3 it can rearrange, but the best such structure that was found misses being stable by 0.02 eV where it comes nearest: it has 4 O at 2.04 Å.", "The defect's own relaxation in HSE06 gained 0.16 eV at +5, 0.04 eV at +4, 0.03 eV at +3, 0.01 eV at +2, 0.01 eV at +1, 0.01 eV at 0 and 0.01 eV at −1.", "The following capture's numbers are only for information, and aren't settled, since one of its two states isn't counted as stable. At a charge of −1 the defect can capture a hole from the valence-band top, which frees 4.77 eV. The atoms then rearrange, by 25.8 amu^½ Å in mass-weighted distance, and give 1.94 eV to phonons, so the emission peaks at 2.83 eV. Of that relaxation, 0.45 eV is the correction for the cell's size, mostly for the ions' polarisation beyond it. The motion and its forces are only those within the cell. An atom moves by 1.5 Å or more, even to the nearest copy of the final structure. Any error in HSE06's gap passes into these energies. So this capture's relaxation may include a step from one well to another, which one pair of parabolas doesn't describe, and no phonon energy, Huang–Rhys factor, barrier or width is given. This capture is at the level (0/−1), 4.77 eV above the valence-band top and 1.87 eV below the conduction-band bottom. That isn't among the levels above, since the state at a charge of 0 misses being stable by 0.43 eV where it comes nearest. In that state, with one unpaired electron and 33% of the atoms' spin on one Ag, it has 2 O at 2.40 Å, 6 F at 2.47 Å and 6 Y at 2.89 Å. The guest has a host atom's site at a charge of −1 but not at 0, so the zero-phonon line and any relaxation energy include that rearrangement, which a capture may not bring about.", "Where Ag has a partly filled d or f shell, its levels are less sure, since its starting structures and spins come mostly from semilocal functionals, and a hybrid too can misplace such a shell.", "HSE06 often makes so wide a gap too narrow, by a few tenths of an eV or, in the widest, by over 2 eV, so levels may lie further from one edge or both than is given, and one just inside the true gap may be missed."], "on DD-RSH-CAM": ["Our DFT code then relaxed the perfect cell and eleven of the defect's structures in DD-RSH-CAM, on the same lattice. The perfect cell's atoms moved by up to 0.01 Å, which gained 0.02 eV, and the defect's structures were given the same moves beforehand. The valence-band top and the gap of 8.52 eV are DD-RSH-CAM's by our DFT code for the crystal's own cell, whose atoms were relaxed likewise, but on a k-mesh and with its symmetry kept. That hardly changed the gap. DD-RSH-CAM's share of exact exchange falls from 100% at short range to 31% at long range, which is the inverse of the crystal's electronic permittivity, and is half way between at 0.3 Å.", "At a charge of +4, some of the holes are in a bond between the host's own O atoms. In DD-RSH-CAM the lowest such bond that we found in the perfect crystal, calculated likewise, has its own level (+2/0) 2.20 eV above the valence-band top. The defect's state in DD-RSH-CAM lies 0.47 eV higher than it would with such holes in such bonds far away, so they are taken as the host's, and that method counts no charge from +4 up. Whether a charge more positive than +1 is stable isn't known.", "At each structure's end our DFT code searched for a lower electronic state, with the net spin free. The atoms were held in that search, so it can miss a state that is lower only once they have moved. At a charge of +5 the state that counts is that search's, with opposed moments and no net spin, and lies 0.32 eV below the state with no net spin from which the search began, which is part of its gain on relaxing.", "At a charge of +5 the defect was also relaxed from the structure and spin that it has in HSE06, which gave the state that counts, whose gain on relaxing is from there. At a charge of +3 the defect was also relaxed from the structure and spin that it has in HSE06, which gave no clearly lower state that it holds tightly. Last, this hybrid relaxed the defect straight from each supplied structure. At −1 that gave the state that counts, whose gain on relaxing is from there.", "With r²SCAN, VASP also relaxed the states that are stable or nearly so in a larger supercell, of 132 atoms whose images lie 12.8 Å apart, and corrected them likewise. That changed their energies by −0.37 eV at +4, −0.25 eV at +3, −0.01 eV at +2, −0.05 eV at +1, −0.07 eV at 0 and −0.05 eV at −1. DD-RSH-CAM wasn't run in that cell, and its energies at those charges are given the same changes. A still larger cell might move a level by up to as much again, either way. Any other charge takes the change of the nearest one that was repeated.", "As the Fermi level rises through the gap, the defect's charge seems to go from +5 to +4, then +1, then −1. (+5/+4) isn't settled, and came out 0.53 eV above the valence-band top and 7.99 eV below the conduction-band bottom. (+4/+1) isn't settled, and came out 1.87 eV above the valence-band top and 6.65 eV below the conduction-band bottom. It takes more than one electron at once (negative U), and there the charge +3 lies 0.59 eV higher and +2 lies 0.19 eV higher. (+1/−1) lies 6.52 eV above the valence-band top and 2.01 eV below the conduction-band bottom. It takes more than one electron at once (negative U), and there the charge 0 lies 0.50 eV higher.", "Counting from the valence-band top, the study from r²SCAN's energies, in HSE06's gap of 6.6 eV, has (+4/+3) at 0.44 eV; (+3/+2) at 0.70 eV; (+2/+1) at 0.92 eV; (+1/−1) at 5.12 eV. That puts (+4/+3) 6.20 eV, (+3/+2) 5.94 eV, (+2/+1) 5.72 eV and (+1/−1) 1.52 eV below HSE06's conduction-band bottom. Not all of that study's levels are settled.", "At a charge of +1, it has 2 O at 2.22 Å and 6 F at 2.40 Å. At a charge of −1, it has 4 Y at 2.59 to 2.75 Å, 4 F at 2.59 to 2.90 Å and 3 O at 2.96 to 3.06 Å, and one F atom has moved 2.6 Å away from it. At a charge of +4, with one unpaired electron and 72% of the atoms' spin on one Ag and one O, it has 2 O at 2.03 to 2.06 Å and 4 F at 2.29 to 2.42 Å, and two O have formed a bond of 1.47 Å. At a charge of +5, it has 2 O at 2.08 Å and 6 F at 2.27 to 2.47 Å, and 2 O atoms have moved 0.6 to 0.8 Å away from it, and two O have formed a bond of 1.45 Å.", "The defect's own relaxation in DD-RSH-CAM gained 0.44 eV at +5, 0.12 eV at +4, 0.05 eV at +3, 0.06 eV at +2, 0.01 eV at +1, 0.02 eV at 0 and 0.04 eV at −1.", "The following capture's numbers are only for information, and aren't settled, since one of its two states isn't counted as stable. At a charge of +2 the defect can capture an electron from the conduction-band bottom, which frees 6.84 eV. The atoms then move, by 1.7 amu^½ Å in mass-weighted distance, and give 1.37 eV to phonons, so the emission peaks at 5.47 eV. Of that relaxation, 0.47 eV is the correction for the cell's size, mostly for the ions' polarisation beyond it. The motion and its forces are only those within the cell. By the forces that set off that motion, the phonons' mean energy is 63 meV, and so the Huang–Rhys factor is 22. That makes the band 0.69 eV wide at half its height in the cold, and 0.76 eV at 300 K. The two states' parabolas cross 5.4 eV up, which is the classical barrier to capture without light. Any error in DD-RSH-CAM's gap passes into these energies. This capture is at the level (+2/+1), 1.69 eV above the valence-band top and 6.84 eV below the conduction-band bottom. That isn't among the levels above, since the state at a charge of +2 misses being stable by 0.19 eV where it comes nearest. In that state, with one unpaired electron and 51% of the atoms' spin on one Ag, it has 2 O at 2.06 Å and 6 F at 2.34 Å.", "Where Ag has a partly filled d or f shell, its levels are less sure, since its starting structures and spins come mostly from semilocal functionals, and a hybrid too can misplace such a shell. At a charge of +5 the correction for the cell's size is 2.8 eV. It takes the charge as a point, and hasn't been tested here at so high a charge, so what rests on that state is less sure than usual.", "In our tests on oxides of Zn, Cd or main-group metals, DD-RSH-CAM's gap was usually wider than the measured one, in nine of them by 0.7 eV on average. So this gap may be too wide, and levels may lie nearer one edge or both than is given.", "The search can miss holes that are trapped on separate anions, and the hybrid was given a further start for them only where its notes say so, on one choice of atoms. So a state with several holes may lie lower than any here, by some tenths of an eV or more, which would move or add levels on the valence band's side.", "No charge more positive than +5 was calculated, though it may reach one, so a level may be missing, and the formation energy too high."]}, "run_times": ["HSE06 single point, with a search for lower states, in our DFT code (66 atoms): 251 s on 8 vCPUs (AMD EPYC).", "HSE06 relaxation, with a search for lower states, in our DFT code, 10 runs (66 to 67 atoms): 174 to 1,730 s each on 8 vCPUs (AMD EPYC, Intel Xeon).", "HSE06 band edges of the host in our DFT code (6 atoms): 12 s on 16 vCPUs (AMD EPYC).", "HSE06 relaxation of the host's own cell in our DFT code (6 atoms): 43 s on 8 vCPUs (AMD EPYC).", "HSE06 band edges of the host in our DFT code (6 atoms): 22 s on 8 vCPUs (AMD EPYC).", "DD-RSH-CAM single point, with a search for lower states, in our DFT code (66 atoms): 415 s on 8 vCPUs (AMD EPYC).", "DD-RSH-CAM relaxation, with a search for lower states, in our DFT code, 11 runs (66 to 67 atoms): 368 to 4,498 s each on 8 vCPUs (AMD EPYC, Intel Xeon).", "DD-RSH-CAM band edges of the host in our DFT code (6 atoms): 27 s on 16 vCPUs (AMD EPYC).", "DD-RSH-CAM relaxation of the host's own cell in our DFT code (6 atoms): 59 s on 8 vCPUs (AMD EPYC).", "DD-RSH-CAM band edges of the host in our DFT code (6 atoms): 104 s on 8 vCPUs (Intel Xeon).", "HSE06 relaxation, with a search for lower states, in our DFT code, 2 runs (67 atoms): 17 to 19 s each on one H100.", "HSE06 single point, with a search for lower states, in our DFT code (67 atoms): 16 s on one H100.", "DD-RSH-CAM relaxation, with a search for lower states, in our DFT code (67 atoms): 28 s on one H100.", "DD-RSH-CAM single point, with a search for lower states, in our DFT code (67 atoms): 13 s on one H100.", "HSE06 single point of a reference in our DFT code (1 atoms): 16 s on 8 vCPUs (AMD EPYC).", "r²SCAN single point, with a search for lower states, in our DFT code, 6 runs (66 to 67 atoms): 31 to 248 s each on 8 vCPUs (AMD EPYC, AMD EPYC 9755, Intel Xeon).", "r²SCAN single point of a reference in our DFT code (1 atoms): 4 s on 8 vCPUs (AMD EPYC).", "G₀W₀ of the host in our DFT code (6 atoms): 42 s on 16 vCPUs (AMD EPYC).", "G₀W₀ of a doped supercell in our DFT code (67 atoms): 144 s on 16 vCPUs (AMD EPYC)."]}